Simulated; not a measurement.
{"series": "A metal's adatom takes a ligand from the terrace and desorbs (the metal and its face: Mo on Mo(110); the element that it takes: Br; the atoms of that element that it already has: 3; its other ligands, which are O atoms: 0)", "what_changes": "the atoms of that element on the cell's terrace", "about": "These values are gathered from the members' own records, and the series may have further members that aren't given here. A pair of members is compared in the methods that have both. The methods disagree on it if two put it in opposite orders, each by more than any stated margin, and it's otherwise too close to tell if one is within that margin. Signs are counted likewise. A percentage is null where the mean size is within the margin. Agreement between methods doesn't show that they're right.", "quantities": [{"quantity": "the reaction energy of the ligand's uptake, to the lowest adsorbed product found, in eV"}, {"quantity": "the desorption energy of the lowest adsorbed product found, in eV"}, {"quantity": "the reaction energy, to the product in the gas, in eV", "methods_and_checks": ["Plane-wave PAW DFT on slabs in the DFT code, with no zero-point terms. A learned potential proposed the structures, r²SCAN+rVV10 converged them, and any other method is a single point on those. This sort of step hasn't been checked against measurements. In a related check of 14 measured bonds of H, O, Cl and I atoms to metals, r²SCAN+rVV10 overbound by a mean 12% (28% in the four with a halogen), where RPBE erred by 5%. RPBE has no dispersion term, so can put a state that dispersion binds, as it does a large adsorbed molecule, far too high. The methods' agreement is therefore also counted without it."], "agreement": {"margin": 0.03, "all methods but RPBE": {"on_each_pair's_order": {"agree": 1, "disagree": 0}}, "all methods": {"on_each_pair's_order": {"agree": 1, "disagree": 0}}, "rev-vdW-DF2 against r²SCAN+rVV10": {"on_each_pair's_order": {"agree": 1, "disagree": 0}, "mean_difference": -0.275, "mean_absolute_difference_as_percent_of_the_mean_size": 4.1}, "RPBE against r²SCAN+rVV10": {"on_each_pair's_order": {"agree": 1, "disagree": 0}, "mean_difference": -2.72, "mean_absolute_difference_as_percent_of_the_mean_size": 40.8}}}]}